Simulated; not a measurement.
{"solid": "Zr5Si3", "about": "A crystal that was calculated as a possible film or rival in conductors' atomic layer deposition. It may be unstable, or no solid at these temperatures. It was relaxed from a database's structure, with no shaking. No other forms were searched, so this needn't be the lowest or the usual one.", "method": "Plane-wave PAW DFT, with no Hubbard U or spin–orbit coupling. rev-vdW-DF2 made the structures, and the other functionals are single points on those. Each energy had a search for lower electronic states, and is extrapolated to no smearing. optB88-vdW is close kin to rev-vdW-DF2, so their agreement shows little, and RPBE has no dispersion, which leaves layered and molecular crystals strained or unbound. Every functional's thermal terms come from rev-vdW-DF2's harmonic phonons (by phonopy), at a fixed volume, with no electronic, magnetic or configurational entropy. Melting, sublimation and other changes of phase are ignored.", "lab_check": "Against 26 measured enthalpies of formation of silicides and aluminides, the mean absolute error was 0.032 eV an atom (5.9% of the mean size) in rev-vdW-DF2, 0.046 (8.6%) in r²SCAN+rVV10, 0.049 (9.1%) in optB88-vdW and 0.026 (4.8%) in RPBE. In rev-vdW-DF2, 226 differences between them of over 0.1 eV an atom (0.29 on average) were 15% off, and 100% had the right sign. So rev-vdW-DF2 met our pass mark (0.07 eV an atom and 15%, with differences under 50% off and 85% right in sign). Other solids weren't checked.", "formation_in_eV_an_atom": {"from": "solid Zr and solid Si", "static_energy": {"rev-vdW-DF2": -0.823, "r²SCAN+rVV10": -0.892, "optB88-vdW": -0.773, "RPBE": -0.814}, "agreement_on_that": "The methods agree on the sign, and range over 0.12 eV an atom, or 14% of their mean.", "enthalpy_at_298_K": {"rev-vdW-DF2": -0.823, "r²SCAN+rVV10": -0.893, "optB88-vdW": -0.774, "RPBE": -0.815}, "free_energy_at_200_°C": {"rev-vdW-DF2": -0.803, "r²SCAN+rVV10": -0.873, "optB88-vdW": -0.754, "RPBE": -0.794}, "free_energy_at_300_°C": {"rev-vdW-DF2": -0.799, "r²SCAN+rVV10": -0.869, "optB88-vdW": -0.75, "RPBE": -0.79}, "free_energy_at_400_°C": {"rev-vdW-DF2": -0.795, "r²SCAN+rVV10": -0.865, "optB88-vdW": -0.745, "RPBE": -0.786}}, "in_rev-vdW-DF2": {"space_group": "P6_3/mcm (193)", "volume_in_Å³_an_atom": 19.13, "shortest_distances_in_Å": {"Si–Si": 3.292, "Si–Zr": 2.728, "Zr–Zr": 2.777}, "structure": {"cell": {"a_Å": 7.976, "b_Å": 7.976, "c_Å": 5.554, "alpha": 90.0, "beta": 90.0, "gamma": 120.0}, "fractional_positions": "Zr 0.7469 0.7469 0.2500; Zr 0.0000 0.2531 0.2500; Zr 0.7469 0.0000 0.7500; Zr 0.3333 0.6667 0.5000; Zr 0.2531 0.0000 0.2500; Zr 0.6667 0.3333 0.5000; Zr 0.0000 0.7469 0.7500; Zr 0.3333 0.6667 0.0000; Zr 0.2531 0.2531 0.7500; Zr 0.6667 0.3333 0.0000; Si 0.6108 0.6108 0.7500; Si 0.3892 0.0000 0.7500; Si 0.6108 0.0000 0.2500; Si 0.0000 0.3892 0.7500; Si 0.3892 0.3892 0.2500; Si 0.0000 0.6108 0.2500"}, "phonons": {"atoms_in_the_supercell": 48, "highest_in_cm⁻¹_with_no_LO–TO_splitting": 366, "zero_point_energy_in_eV_an_atom": 0.039, "entropy_at_298_K_in_J/K_a_mole_of_formula_units": 222.6}}, "moments_in_μB": {"r²SCAN+rVV10": {"largest_on_an_atom": 0.06, "net_a_formula_unit": 0.14}}, "doubts": ["Only collinear magnetic orders that fit this cell were searched."], "run_times": ["rev-vdW-DF2 relaxation of a crystal (16 atoms): 21 s on 16 vCPUs (Intel Xeon).", "rev-vdW-DF2 single point, with a search for lower electronic states (16 atoms): 60 s on 16 vCPUs (AMD EPYC).", "r²SCAN+rVV10 single point, with a search for lower electronic states (16 atoms): 77 s on 16 vCPUs (AMD EPYC).", "optB88-vdW single point, with a search for lower electronic states (16 atoms): 58 s on 16 vCPUs (AMD EPYC).", "RPBE single point, with a search for lower electronic states (16 atoms): 49 s on 16 vCPUs (AMD EPYC).", "rev-vdW-DF2 forces for phonopy's finite displacements, in the DFT code (48 atoms): 175 s on 16 vCPUs (AMD EPYC)."]}